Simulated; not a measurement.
{"formula": "Co2MnGa", "space_group": "P4/mmm", "property": "Bader charges", "method": {"name": "r²SCAN, with Bader's analysis of the density", "program": "our DFT code", "known_error": "In our tests on over 100 crystals, our DFT code's and VASP's mean charges of an element differed by 0.01 e in the median, and by about 0.3 e at most, in perchlorates, where our DFT code's match a calculation with all the electrons."}, "notes": ["A Bader charge is not an oxidation state: in a salt it's usually smaller, and in an alloy it also counts how the atoms share the space.", "Our own script averages the atoms' charges, and gives any maximum of the density on a bond between two like atoms of a non-metal or metalloid to those atoms.", "Electrons between the atoms, as in an electride, count as an atom's unless the density has a maximum there.", "The remaining notes are on the crystal's structure and ground state.", "r²SCAN puts the magnetic metals Cr, Fe and Co too low in energy beside many of their compounds, so one that has been made can seem unstable, most of all where that element is among its competing phases.", "A non-collinear magnetic order, of which none was calculated, may be lower.", "r²SCAN can give a metal moments that are too large, or that the real one lacks, and can choose the wrong order."], "caution": "The crystal's structure or ground state is in some doubt; see the notes after the results.", "structure": {"cell": {"a": 3.989, "c": 2.892}, "sites": [["Co", "2e", 0, 0.5, 0.5], ["Mn", "1a", 0, 0, 0], ["Ga", "1c", 0.5, 0.5, 0]], "relaxed_in": "r²SCAN", "starting_structure": "a calculated one from the Open Quantum Materials Database"}, "values": {"mean_charges_e": {"Co": -0.38, "Mn": 0.51, "Ga": 0.26}, "mean_basin_volumes_Å3": {"Co": 12.1, "Mn": 10.4, "Ga": 11.5}}, "ground_state": {"method": "r²SCAN", "program": "our DFT code", "energy_above_hull_meV_per_atom": 45, "magnetic_order": "ferromagnetic"}, "notes_on_the_results": {"notes": ["The remaining notes are on the crystal's structure and ground state.", "Another structure of this formula, one from the Materials Project in space group Fm-3m, lies 44 meV per atom below the crystal."]}, "run_times": {"this_property": ["Our DFT code, r²SCAN single point with Bader charges (4 atoms, 4,608 k-points, spin-polarised): 89 s on 4 vCPUs (AMD EPYC)."]}}